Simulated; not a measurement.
{"formula": "NdNiGa2", "space_group": "Cmmm", "property": "surface energy and work function", "of": {"face": "(0 1 0)", "termination": "Ga, with Nd at 1.17 Å beneath it as cut"}, "method": {"name": "r²SCAN on a slab", "program": "our DFT code", "known_error": "In our r²SCAN tests, work functions were 0.2 eV too low on average and up to 0.7 (37 faces of 16 crystals), and five elements' mean surface energies within 21% of measurement; compounds' are untested."}, "notes": ["The surface stress is rough: in our test on one face of a metal, it went from 0.8 to 1.9 N/m with the mesh and the thickness.", "The cut breaks 23.0 Nd–Ga (3.32 Å) and 11.5 Ga–Ga (2.52 Å) bonds per nm², for the two new faces together.", "The slab is bare and stoichiometric. A learned potential (PET-OMat) chose its cut and starting positions, from which r²SCAN relaxed it. A reconstruction may have been missed, and no other thickness was tried.", "The remaining notes are on the crystal's structure and ground state.", "Nd is calculated as trivalent, with its 4f electrons held in the core, so their moment and levels are left out. Its PAW file is pslibrary's, regenerated with an added f projector that was set by agreement with VASP."], "caution": "The crystal's structure or ground state is in some doubt; see the notes after the results.", "structure": {"cell": {"a": 4.175, "b": 17.401, "c": 4.158}, "sites": [["Nd", "4i", 0, 0.358, 0], ["Ni", "4j", 0, 0.0724, 0.5], ["Ga", "2a", 0, 0, 0], ["Ga", "2c", 0.5, 0, 0.5], ["Ga", "4j", 0, 0.2092, 0.5]], "relaxed_in": "r²SCAN", "starting_structure": "a measured one from the Crystallography Open Database", "slab": {"atoms": 16, "thickness_A": 17.4, "surface_cell": {"a": 4.16, "b": 4.17, "gamma": 90.0}}}, "values": {"surface_energy_J_per_m2": 1.55, "work_function_eV": 4.65, "tensile_surface_stress_averaged_over_directions_N_per_m": 1.2, "outer_atoms_move_out_from_slab_middle_A": {"Ga": -0.07}}, "ground_state": {"method": "r²SCAN", "program": "our DFT code", "energy_above_hull_meV_per_atom": 0, "magnetic_order_without_4f_moments": "none"}, "notes_on_the_results": {"notes": ["The remaining notes are on the crystal's structure and ground state.", "Learned potentials relaxed some other structures of this formula and put them higher, and DFT didn't calculate them, so one may still be lower."]}, "run_times": {"this_property": ["The learned potential PET-OMat, first guess at the structure, which DFT may not use (8 atoms): 13 s on 4 vCPUs (AMD EPYC).", "The learned potential PET-OMat, screening and relaxations of candidate slabs, 3 runs (at most 112 atoms): from 41 s (1 face) to 4.3 min (14 faces) on 16 vCPUs (AMD EPYC), summing to 5.8 min.", "Our DFT code, r²SCAN relaxation in a fixed cell, 3 runs (cell with vacuum): from 27 s (16 atoms, 81 k-points, 4 steps) to 96 s (32 atoms, 28 k-points, 7 steps) on 16 vCPUs (Intel Xeon), summing to 3.3 min.", "Our DFT code, r²SCAN single point, 6 runs: from 20 s (8 atoms, 1,352 k-points) to 2.3 min (40 atoms, 52 k-points, cell with vacuum) on 16 vCPUs, summing to 6.3 min.", "Together these used 4.1 vCPU-hours.", "These runs were for 3 cuts of its faces together."]}}